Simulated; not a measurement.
{"formula": "Sc8FeBi2", "space_group": "Immm", "property": "plasma frequency and Fermi velocity", "method": {"name": "r²SCAN", "program": "The DFT code and BoltzTraP2 26.3.1", "known_error": "In our tests on 28 metals, its plasma frequencies missed the measured ones by 13% in the median and were mostly too high, most of all in the magnets Fe and FeSn, at 1.7 and 2.6 times the measured."}, "notes": ["BoltzTraP2 interpolated the bands from 896 irreducible k-points. The sums over the Fermi surface are at 300 K, without spin–orbit coupling. The plasma frequency is Drude's, unscreened. All electrons are taken to have one mean free path λ, which isn't calculated. Correlations that make electrons heavier are left out.", "These are the figures of the magnetic order that is given, and can change much with that order.", "The remaining notes are on the crystal's structure and ground state.", "r²SCAN puts the magnetic metals Cr, Fe and Co too low in energy beside many of their compounds, so one that has been made can seem unstable, most of all where that element is among its competing phases."], "caution": "The crystal's structure or ground state is in some doubt; see the notes after the results.", "structure": {"cell": {"a": 5.131, "b": 6.548, "c": 14.68}, "sites": [["Sc", "4g", 0, 0.2401, 0], ["Sc", "4i", 0, 0, 0.1857], ["Sc", "8l", 0, 0.237, 0.3831], ["Fe", "2b", 0, 0.5, 0.5], ["Bi", "4j", 0.5, 0, 0.3126]], "relaxed_in": "r²SCAN", "starting_structure": "a calculated one from the Alexandria database"}, "values": {"plasma_frequency_eV": 2.07, "rms_fermi_velocity_1e5_m_per_s": 2.24, "resistivity_times_mean_free_path_1e-16_ohm_m2": 28.1, "lowest_plasma_frequency_eV": 1.54, "highest_plasma_frequency_eV": 2.75, "resistivity_times_mean_free_path_along_best_axis_1e-16_ohm_m2": 17.3, "resistivity_times_mean_free_path_along_worst_axis_1e-16_ohm_m2": 41.9}, "ground_state": {"method": "r²SCAN", "program": "dft", "energy_above_hull_meV_per_atom": 144, "magnetic_order": "antiferromagnetic", "kind_of_order_is_decided_in_this_method": false}, "notes_on_the_results": {"notes": ["The plasma frequency is 2.75 eV along b, 1.71 along c and 1.54 along a, with a root mean square of 2.07. On their own k-mesh, these sums have 0.73 states per eV and atom at the Fermi level.", "The resistivity times λ is 17.3 × 10⁻¹⁶ Ω m² along b, 39.9 along c and 41.9 along a, with a harmonic mean of 28.1.", "The remaining notes are on the crystal's structure and ground state.", "The magnetic order is undecided, since the lowest states are too close to rank with confidence. DFT often gives a metal weak moments that the real one lacks, so this one's may not be real."]}, "run_times": {"this_property": ["r²SCAN single point with band energies, 8 runs (22 atoms, 240 k-points, spin-polarised): from 3.1 min (bands at 58 k-points) to 6.0 min (bands at 352 k-points) on 16 vCPUs, summing to 32 min.", "BoltzTraP2, band interpolation and Boltzmann transport, 4 runs (22 atoms, 30 bands): from 5 s (58 irreducible k-points) to 12 s (896 irreducible k-points) on 4 vCPUs (AMD EPYC), summing to 28 s.", "Together these used 8.5 vCPU-hours."]}}